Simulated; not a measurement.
{"formula": "AlN", "space_group": "F-43m", "property": "the electronic and static permittivities, Born charges and optical vibrations at Γ", "method": {"name": "the dielectric response, starting from the crystal as relaxed in r²SCAN+rVV10", "program": "our DFT code", "run_in": "r²SCAN+rVV10", "as_run": ["Our DFT code calculated the response to a field by perturbation theory in r²SCAN, and the vibrations at Γ from displacements in r²SCAN+rVV10, for the relaxed crystal."], "by_quantity": ["birefringence: r²SCAN, of the electrons alone, at long wavelengths; in size", "electronic permittivity: r²SCAN", "refractive index: r²SCAN, of the electrons alone, at long wavelengths"], "in_general": "Perturbation theory gives the electronic permittivity and, except in most magnets, the Born charges. Where it can't take the ground state's functional, another stands in. Harmonic vibrations give the ions' part. Against measurements, r²SCAN's electronic permittivity was typically 5% off (HSE06's 2%), at worst 31% high or 66% low, and the top frequency 3%. Across 120 crystals, r²SCAN's static permittivity was typically 4% off below 20, and 21% above. Our DFT code gives the electrons' response and force constants. A repeat uses VASP. Our own scripts take slopes where runs give only forces or Berry phases, impose symmetry and sum rules, find the modes, and apply Gonze and Lee's formulas."}, "notes": ["Our DFT code calculated the response to a field by perturbation theory in r²SCAN, and the vibrations at Γ from displacements in r²SCAN+rVV10, for the relaxed crystal."], "values": {"electronic_permittivity": "4.25 (in r²SCAN)", "static_permittivity": 8.0, "refractive_index": "2.062 (in r²SCAN)", "birefringence": "0 (in r²SCAN)", "lowest_optical_vibration_at_Γ_in_cm⁻¹": 667, "highest_vibration_at_Γ_without_the_longitudinal_shift_in_cm⁻¹": 667, "highest_vibration_at_Γ_with_the_longitudinal_shift_in_cm⁻¹": 915}, "structure": {"cell": {"a": 4.365}, "sites": [["Al", "4a", 0, 0, 0], ["N", "4c", 0.25, 0.25, 0.25]], "relaxed_in": "r²SCAN+rVV10", "starting_structure": "a calculated one from the Materials Cloud three-dimensional crystals database, as copied in the data set Massive Atomic Diversity"}, "notes_on_the_results": {"notes": ["Electronic permittivity ε∞, with the ions held: 4.25. Well below the gap and above the vibrations, the mean gives a refractive index of 2.062.", "Born charges in e, as means over directions: Al +2.54, N −2.54.", "Static permittivity, with the ions free and the cell held: 7.98. The ions' part comes from the vibration at 667 cm⁻¹, whose kinetic energy is 66% N and 34% Al.", "Optical vibrations at Γ, without the longitudinal shift, in cm⁻¹: 667* (×3). Those marked * are infrared-active. With the field that a long polar wave brings, the highest frequency in any direction is 915 cm⁻¹."]}, "run_times": {"this_calculation": ["Our DFT code, r²SCAN+rVV10 finite-difference Γ-point phonons with their ground state (2 atoms, 432 k-points): 7 s on 4 vCPUs (Intel Xeon).", "Our DFT code, r²SCAN DFPT permittivity and Born charges with their ground state (2 atoms, 432 k-points, 576-point k-mesh for the field's response in a reduced basis): 7 s on 4 vCPUs (Intel Xeon).", "Together these used 56 vCPU-seconds."]}}